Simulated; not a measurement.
{"formula": "TaNb2O7F", "space_group": "Cmmm", "property": "refractive index and optical absorption", "method": {"name": "r²SCAN by independent particles, moved to HSE06's gap, without excitons, local fields, phonons or spin–orbit coupling", "program": "dft", "known_error": "In our tests on 54 crystals with direct gaps over 1.2 eV, it missed the refractive index measured below the gap by 3% on average, while Abbe numbers were about a quarter too high, and absorption near the edge was often only half the measured."}, "notes": ["The onsets share the error of HSE06's gap. In our tests on 25 oxides of early transition metals to which it gave 2 to 4 eV, HSE06 missed the measured gap, mostly an edge of absorption, by 0.4 eV on average, and was usually too wide.", "Coordinates of k are in the reciprocal axes of the conventional cell.", "The remaining notes are on the crystal's structure and ground state.", "The gap in r²SCAN is typically 20 to 30% too narrow, by our tests."], "values": {"refractive_index_at_long_wavelengths": 2.27, "electronic_permittivity": 5.15, "refractive_index_at_589_nm": 2.36, "refractive_index_at_589_nm_by_polarisation": {"along a": 2.2, "along b": 2.17, "along c": 2.69}, "birefringence_at_long_wavelengths": 0.425, "birefringence_at_589_nm": 0.517, "abbe_number": 18, "onset_of_direct_absorption_at_1_per_μm_eV": 3.89, "onset_above_band_gap_eV": 0.69, "onset_of_direct_absorption_at_10_per_μm_eV": 4.17, "direct_absorption_at_589_nm_per_μm": 0, "efficiency_of_an_ideal_solar_cell_0.5_μm_thick_by_direct_absorption_percent": 0.1}, "structure": {"cell": {"a": 6.454, "b": 10.718, "c": 3.841}, "sites": [["Ta", "2a", 0, 0, 0], ["Nb", "4i", 0, 0.3018, 0], ["O", "2d", 0, 0, 0.5], ["O", "4j", 0, 0.315, 0.5], ["O", "8p", 0.1911, 0.1461, 0], ["F", "2b", 0.5, 0, 0]], "relaxed_in": "r²SCAN", "starting_structure": "a calculated one, made by putting other elements into a structure from the Materials Project or the Crystallography Open Database and relaxing it with the learned potential PET-OMat"}, "ground_state": {"method": "r²SCAN", "program": "dft", "energy_above_hull_meV_per_atom": 9, "magnetic_order": "none"}, "notes_on_the_results": {"notes": ["Every transition is moved up by 0.93 eV, which makes the least direct gap 3.88 eV, as in HSE06. The band gap in HSE06 is 3.21 eV, and without phonons nothing is absorbed between the two.", "The transition across r²SCAN's least direct gap, at the zone-boundary point k = (0.5, 0.5, 0), is weak: its Kane energy 2|p|²/m is 0.53 eV, as a mean over polarisations (0.00 along a, 0.00 along b and 1.6 along c). The first transition at that point whose mean Kane energy is 1 eV or more lies 0.32 eV higher.", "Some polarisation reaches 1 per μm at 3.88 eV, and at 4.05 eV all of them do, a spread of 0.16 eV. By axis, it is first reached at 4.05 eV along a, 4.04 eV along b and 3.88 eV along c.", "Up to 11 eV, the mean ε₂, smoothed, has peaks of 6.0 at 6.0 eV, 5.8 at 7.1 eV and 6.3 at 9.2 eV."]}, "run_times": {"this_property": ["HSE06 single point with band energies (11 atoms, 90 k-points, bands at 7 k-points): 18 s on 16 vCPUs (AMD EPYC).", "r²SCAN single point with independent-particle optics, 2 runs (11 atoms, 120 k-points): 10 s (1 k-point for the optics, 33 empty bands) and 3.0 min (46 empty bands) on 4 vCPUs (AMD EPYC).", "Together these used 17 vCPU-minutes."]}}